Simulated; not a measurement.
{"formula": "Sc2TiCo5Si2", "space_group": "P4/mbm", "property": "plasma frequency and Fermi velocity", "method": {"name": "r²SCAN", "program": "The DFT code and BoltzTraP2 26.3.1", "known_error": "In our tests on 28 metals, its plasma frequencies missed the measured ones by 13% in the median and were mostly too high, most of all in the magnets Fe and FeSn, at 1.7 and 2.6 times the measured."}, "notes": ["BoltzTraP2 interpolated the bands from 1344 irreducible k-points. The sums over the Fermi surface are at 300 K, without spin–orbit coupling. The plasma frequency is Drude's, unscreened. All electrons are taken to have one mean free path λ, which isn't calculated. Correlations that make electrons heavier are left out.", "These are the figures of the magnetic order that is given, and can change much with that order.", "The remaining notes are on the crystal's structure and ground state.", "r²SCAN puts the magnetic metals Cr, Fe and Co too low in energy beside many of their compounds, so one that has been made can seem unstable, most of all where that element is among its competing phases.", "r²SCAN can give a metal moments that are too large, or that the real one lacks, and can choose the wrong order."], "values": {"plasma_frequency_eV": 2.67, "rms_fermi_velocity_1e5_m_per_s": 4.26, "resistivity_times_mean_free_path_1e-16_ohm_m2": 31.7, "lowest_plasma_frequency_eV": 2.03, "highest_plasma_frequency_eV": 3.63, "resistivity_times_mean_free_path_along_best_axis_1e-16_ohm_m2": 18.4, "resistivity_times_mean_free_path_along_worst_axis_1e-16_ohm_m2": 49.8, "spin_polarisation_of_current_percent": 100}, "structure": {"cell": {"a": 9.293, "c": 3.101}, "sites": [["Sc", "4g", 0.1737, 0.6737, 0], ["Ti", "2a", 0, 0, 0], ["Co", "2c", 0, 0.5, 0.5], ["Co", "8j", 0.0636, 0.2082, 0.5], ["Si", "4g", 0.3746, 0.8746, 0]], "relaxed_in": "r²SCAN", "starting_structure": "a calculated one from the Alexandria database"}, "ground_state": {"method": "r²SCAN", "program": "dft", "energy_above_hull_meV_per_atom": 98, "magnetic_order": "ferromagnetic"}, "notes_on_the_results": {"notes": ["The plasma frequency is 2.03 eV in the ab plane and 3.63 along c, with a root mean square of 2.67.", "The resistivity times λ is 49.8 × 10⁻¹⁶ Ω m² in the ab plane and 18.4 along c, with a harmonic mean of 31.7.", "The mean plasma frequency is 2.67 eV for the majority spin and 0.10 eV for the minority spin, which add in squares. In these sums the two spins have 0.20 and 0.01 states per eV and atom, with root-mean-square velocities of 4.31 and 1.03 × 10⁵ m/s. With one relaxation time, the current's spin polarisation is 100%, in favour of the majority spin."]}, "run_times": {"this_property": ["r²SCAN single point with band energies, 18 runs (20 atoms, 400 k-points, spin-polarised): from 53 s (bands at 160 k-points) to 2.5 min (bands at 220 k-points) on 16 vCPUs, summing to 25 min.", "BoltzTraP2, band interpolation and Boltzmann transport, 5 runs (20 atoms, 20 bands): from 4 s (45 irreducible k-points) to 16 s (1,344 irreducible k-points) on 4 vCPUs (AMD EPYC), summing to 38 s.", "Together these used 6.8 vCPU-hours."]}}